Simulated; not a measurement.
{"formula": "NiAu3", "space_group": "I4/mmm", "property": "magnetic ground state among collinear orders", "method": {"name": "r²SCAN", "program": "dft", "known_error": "On metals of V to Ni other than oxides and halides in our tests, it told rightly whether a magnet has a net moment or is an antiferromagnet in 82 of 96, made strong magnets' net moments 14% too large on average, and gave moments to 13 of 22 that have no magnetic order. Its competing phases and elements may have used any of our builds. Put on one zero, their energies agreed within 0.13 meV per atom in nine of ten, but about one magnetic run in fifty ended in another state."}, "notes": ["The moments are spins alone, and a site's is that within a sphere whose radius is about 0.4 of its atom's shortest bond.", "The values with spin–orbit coupling rest on a further run, with no atom moved and the spins started along c. All the others leave it out.", "Plain r²SCAN's moments in the antiferromagnetic metals that we tested were about right where the measured ones are large, but 1 to 2 μB too high where those are about 2 μB or less. Plain r²SCAN also gives moments, small or large, to many metals that have no magnetic order."], "caution": "Some of these results are doubtful; see the notes after them.", "values": {"magnetic_order": "antiferromagnetic", "kind_of_order_is_decided_in_this_method": true, "net_moment_μB_per_formula_unit": 0.0, "site_moments_μB": {"Ni": [0.55, -0.55]}, "with_spin_orbit": {"sizes_of_spin_moments_μB": {"Ni": 0.54}}, "without_it_on_the_same_k_points": {"sizes_of_spin_moments_μB": {"Ni": 0.56}}, "list_of_orders": [{"order": "the ground state's order (spins opposed in all of the Ni–Ni pairs at 3.96 Å and all at 4.01 Å)", "energy_meV_per_magnetic_atom": -12.7}, {"order": "no moments", "energy_meV_per_magnetic_atom": 0}]}, "structure": {"cell": {"a": 4.009, "c": 15.774}, "sites": [["Ni", "4e", 0, 0, 0.126], ["Au", "4c", 0, 0.5, 0], ["Au", "4d", 0, 0.5, 0.25], ["Au", "4e", 0, 0, 0.3753]], "relaxed_in": "r²SCAN", "starting_structure": "a calculated one from the Alexandria database"}, "ground_state": {"method": "r²SCAN", "program": "dft", "energy_above_hull_meV_per_atom": 97}, "notes_on_the_results": {"notes": ["By their coarse meshes of k-points, the list's energies can be several meV off.", "Another structure of this formula, one from Alexandria in space group P4/mmm, lies 43 meV per atom below the crystal.", "Spins are opposed in all of the Ni–Ni pairs at 3.98 Å and in all at 4.01 Å. Only some starts reach its moments, and DFT often gives such a metal moments that the real one lacks, so this one's may not be real.", "This is the lowest state found from 11 collinear starts. The list's distances and energies, per Ni, are from rougher runs with fewer k-points, on the structure relaxed from parallel spins. With the two compared states relaxed and with the full k-points, this state lies 12.6 meV per Ni below the state without moments."]}}